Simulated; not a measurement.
{"formula": "CeCoGe3", "space_group": "I4mm", "property": "Bader charges", "method": {"name": "r²SCAN, with Bader's analysis of the density", "program": "our DFT code", "known_error": "In our tests on over 100 crystals, our DFT code's and VASP's mean charges of an element differed by 0.01 e in the median, and by about 0.3 e at most, in perchlorates, where our DFT code's match a calculation with all the electrons."}, "notes": ["Sites are numbered by element in the order of the structure's list, and are given only where an element's atoms differ by 0.05 e or more.", "A Bader charge is not an oxidation state: in a salt it's usually smaller, and in an alloy it also counts how the atoms share the space.", "Our own script averages the atoms' charges, and gives any maximum of the density on a bond between two like atoms of a non-metal or metalloid to those atoms.", "Electrons between the atoms, as in an electride, count as an atom's unless the density has a maximum there.", "The remaining notes are on the crystal's structure and ground state.", "r²SCAN leaves the 4f electron of trivalent Ce at the Fermi level, which can make an insulator a metal. A partly filled 4f shell has several states in r²SCAN, and a calculation can end in one that is up to 0.1 eV per atom above the lowest.", "r²SCAN can give a metal moments that are too large, or that the real one lacks, and can choose the wrong order."], "values": {"mean_charges_e": {"Ce": 1.5, "Co": -0.46, "Ge": -0.35}, "charges_of_unlike_sites_e": {"Ge1": -0.55, "Ge2": -0.24}, "mean_basin_volumes_Å3": {"Ce": 20.2, "Co": 14.1, "Ge": 18.7}}, "structure": {"cell": {"a": 4.298, "c": 9.782}, "sites": [["Ce", "2a", 0, 0, 0], ["Co", "2a", 0, 0, 0.333], ["Ge", "2a", 0, 0, 0.5658], ["Ge", "4b", 0, 0.5, 0.2401]], "relaxed_in": "r²SCAN", "starting_structure": "a measured one from the Crystallography Open Database"}, "ground_state": {"method": "r²SCAN", "program": "our DFT code", "energy_above_hull_meV_per_atom": 0, "magnetic_order": "antiferromagnetic"}, "run_times": {"this_property": ["Our DFT code, r²SCAN single point with Bader charges (10 atoms, 512 k-points, spin-polarised): 6.2 min on 16 vCPUs (AMD EPYC)."]}}